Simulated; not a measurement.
{"formula": "TaH6C2O2Br3", "space_group": "P-1", "property": "band gap", "method": {"name": "HSE06, without phonons or spin–orbit coupling, but for the values that name the coupling", "program": "dft", "known_error": ""}, "notes": ["HSE06's band edges were sought on its k-mesh, at points where the ground state's bands lie at or near their edges, and where its own levels pointed to a narrower gap. So a place that symmetry doesn't fix is usually taken from those bands, and is only rough.", "The change that spin–orbit coupling makes to the gap is from HSE06 made self-consistent with it.", "Coordinates of k are in the reciprocal axes of the conventional cell."], "structure": {"cell": {"a": 6.41, "b": 7.229, "c": 9.241, "alpha": 76.2, "beta": 81.09, "gamma": 78.13}, "sites": [["Ta", "2i", 0.0146, 0.0634, 0.3061], ["H", "2i", 0.1549, 0.4898, 0.0791], ["H", "2i", 0.2182, 0.3526, 0.446], ["H", "2i", 0.3261, 0.3351, 0.9667], ["H", "2i", 0.4251, 0.1761, 0.378], ["H", "2i", 0.3791, 0.1774, 0.5731], ["H", "2i", 0.4178, 0.3761, 0.1278], ["C", "2i", 0.2785, 0.3603, 0.08], ["C", "2i", 0.3043, 0.2038, 0.4706], ["O", "2i", 0.152, 0.0739, 0.4904], ["O", "2i", 0.1935, 0.2002, 0.169], ["Br", "2i", 0.2448, 0.9913, 0.8482], ["Br", "2i", 0.2198, 0.6116, 0.6755], ["Br", "2i", 0.2458, 0.7472, 0.2814]], "relaxed_in": "r²SCAN+rVV10", "starting_structure": "a measured one from the Crystallography Open Database"}, "values": {"band_gap_eV": 3.57, "gap_type": "indirect", "valence_top_at": "zone-boundary point k = (0, 0, 0.5)", "conduction_bottom_at": "near k = (0.38, 0.23, 0.13)", "least_direct_gap_eV": 3.63, "least_direct_gap_at": "near k = (0.03, 0.02, −0.4)", "band_gap_with_spin_orbit_eV": 3.51, "least_direct_gap_with_spin_orbit_eV": 3.57}, "ground_state": {"method": "r²SCAN+rVV10", "program": "dft", "energy_above_hull_meV_per_atom": 109, "band_gap_eV": 2.82, "band_gap_with_spin_orbit_eV": 2.76, "magnetic_order": "none"}, "run_times": {"this_property": ["HSE06 single point with band energies (28 atoms, 32 k-points, bands at 7 k-points): 38 s on 32 vCPUs (Intel Xeon).", "HSE06 single point with band energies (28 atoms, 12 k-points, bands at 3 k-points): 15 s on 16 vCPUs (Intel Xeon).", "HSE06+SOC single point with band energies (28 atoms, 12 k-points, bands at 3 k-points): 3.0 min on 16 vCPUs (Intel Xeon).", "Together these used 72 vCPU-minutes."]}}